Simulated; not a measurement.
{"formula": "LaCe2Pd2Cu2Si4", "space_group": "Immm", "property": "electric field gradients and quadrupole couplings", "method": {"name": "r²SCAN", "program": "dft", "known_error": "In our tests on 74 crystals, none a known magnet or with a U, 83 quadrupole couplings lay typically 10% from the measured ones, but small ones can be far off, and in four salts with nearly degenerate d orbitals Fe's Mössbauer splittings were mostly 1.6 to 3 times too large."}, "notes": ["Spin–orbit coupling is left out, which can move the gradients at and beside Ce. In our tests it moved some heavy elements' by next to nothing, and Bi's in Bi₂Se₃ by over half.", "The gradients are those of the magnetic state, whose order, uneven filling of the orbitals or slight distortion can give a site a gradient or an asymmetry that the structure's symmetry forbids.", "The remaining notes are on the crystal's structure and ground state.", "r²SCAN leaves the 4f electron of trivalent Ce at the Fermi level, which can make an insulator a metal. A partly filled 4f shell has several states in r²SCAN, and a calculation can end in one that is up to 0.1 eV per atom above the lowest.", "r²SCAN can give a metal moments that are too large, or that the real one lacks, and can choose the wrong order."], "caution": "Some of these results are doubtful; see the notes after them.", "structure": {"cell": {"a": 4.184, "b": 4.23, "c": 24.203}, "sites": [["La", "2a", 0, 0, 0], ["Ce", "4j", 0.5, 0, 0.347], ["Pd", "4j", 0.5, 0, 0.0995], ["Cu", "4i", 0, 0, 0.2493], ["Si", "4i", 0, 0, 0.4499], ["Si", "4j", 0.5, 0, 0.1995]], "relaxed_in": "r²SCAN", "starting_structure": "a calculated one from the Open Quantum Materials Database"}, "values": {"sites": null}, "ground_state": {"method": "r²SCAN", "program": "dft", "energy_above_hull_meV_per_atom": 11, "magnetic_order": "antiferromagnetic"}, "notes_on_the_results": {"notes": ["The gradients are for atoms at rest. Vzz is the tensor's principal value of largest size, in 10²¹ V/m², and η its asymmetry. C_Q is the size of eQVzz/h, for ⁶³Cu, which has spin 3/2 and Q = −220 mb (Stone, IAEA, INDC(NDS)-0833, 2021). A site's number counts its element's sites in the structure's order. None is given as a value, since a gradient at Cu didn't settle.", "The gradient at Cu didn't settle, since its Vzz of about −0.91 changes by 0.42 on a coarser mesh of k-points.", "Vzz at other sites: La −4.86, Ce −4.10 (with η = 0.91, so of unsure sign), Pd +15.8, Si1 +1.75, Si2 −0.73. Vzz at Ce is unsure, since the f shell may be partly filled, and this calculation can't be relied on for which of its orbitals are filled.", "At another element's site that isn't called unsure, a coarser mesh of k-points may change the gradient by up to a quarter, or by 0.04 × 10²¹ V/m² where it is small."]}, "run_times": {"this_property": ["r²SCAN single point with electric field gradients, 2 runs (22 atoms, spin-polarised): 7.2 min (196 k-points) and 27 min (448 k-points) on 32 vCPUs.", "r²SCAN single point with electric field gradients, with its SCF unconverged (22 atoms, 196 k-points, spin-polarised): 5.8 min on 16 vCPUs (AMD EPYC).", "Together these used 20 vCPU-hours."]}}